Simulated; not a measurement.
{"formula": "K3NaPd2F9", "space_group": "P-3m1", "property": "refractive index and optical absorption", "method": {"name": "r²SCAN by independent particles, moved to HSE06's gap, without excitons, local fields, phonons or spin–orbit coupling", "program": "dft", "known_error": "We have no test on magnets, and in our tests on 54 other crystals with direct gaps over 1.2 eV, it missed the refractive index measured below the gap by 3% on average."}, "notes": ["In a magnet one shift for all transitions is crude, and those within an ion's own shell, which colour many such crystals, are missing. Its magnetic order, with its orbitals, has less symmetry than the given structure, and so adds to any difference between polarisations. Domains, or warmth, would average that part out.", "The onsets share the error of HSE06's gap. In our one test on a magnet of a 4d or 5d metal HSE06's gap was about 2 eV wider than the measured one, and in 44 magnetic insulators of 3d metals it missed by 0.7 eV on average.", "The remaining notes are on the crystal's structure and ground state.", "r²SCAN can choose the wrong magnetic order, or give one to a crystal that really has none."], "caution": "Some of these results are doubtful; see the notes after them.", "values": {"refractive_index_at_long_wavelengths": 2.15, "electronic_permittivity": 4.78, "refractive_index_at_589_nm": 1.73, "refractive_index_at_589_nm_by_polarisation": {"across c": 1.81, "along c": 2.37}, "birefringence_at_long_wavelengths": 0.866, "birefringence_at_589_nm": 2.814, "abbe_number": null, "onset_of_direct_absorption_at_1_per_μm_eV": 1.33, "onset_above_band_gap_eV": 0.01, "onset_of_direct_absorption_at_10_per_μm_eV": 1.44, "direct_absorption_at_589_nm_per_μm": 26, "efficiency_of_an_ideal_solar_cell_0.5_μm_thick_by_direct_absorption_percent": 25.1}, "structure": {"cell": {"a": 5.969, "c": 7.308}, "sites": [["K", "1a", 0, 0, 0], ["K", "2d", "1/3", "2/3", 0.3517], ["Na", "1b", 0, 0, 0.5], ["Pd", "2d", "1/3", "2/3", 0.8365], ["F", "3e", 0.5, 0, 0], ["F", "6i", 0.1708, 0.8292, 0.6764]], "relaxed_in": "r²SCAN", "starting_structure": "a calculated one from the Alexandria database"}, "ground_state": {"method": "r²SCAN", "program": "dft", "energy_above_hull_meV_per_atom": 18, "magnetic_order": "antiferromagnetic"}, "notes_on_the_results": {"notes": ["Every transition is moved up by 0.56 eV, which makes the least direct gap 1.32 eV, as in HSE06. That is also its band gap.", "The transition across r²SCAN's least direct gap is weak: its Kane energy 2|p|²/m is 0.04 eV, as a mean over polarisations (0.06 across c and 0.00 along c). No transition at that point up to 3.0 eV higher has a mean Kane energy of 1 eV.", "Some polarisation reaches 1 per μm at 1.32 eV, and at 1.47 eV all of them do, a spread of 0.15 eV. By axis, it is first reached at 1.33 eV across c and 1.36 eV along c.", "Up to 8 eV, the mean ε₂, smoothed by 0.1 eV, has 5 peaks, of which the lowest in energy and the most prominent are 13 at 1.5 eV, 2.2 at 2.2 eV, 5.4 at 2.9 eV and 2.5 at 6.4 eV.", "Light of 589 nm lies above the direct gap, so the index there is the real part of a complex one, which we haven't tested and which can change fast with the wavelength. The mean index rises by 0.1988 from 656 to 486 nm, for an Abbe number of 3.4, which doesn't count, since the crystal absorbs at or near those wavelengths.", "The mean indices, the absorption, its onsets and the efficiency are from n and k averaged over the three principal polarisations, whose permittivities are the eigenvalues of the complex tensor. The electronic permittivity is the mean of those eigenvalues in the static limit, and so needn't be the mean index squared. At 589 nm the three polarisations have indices of 0.11, 2.17 and 2.92, and coefficients 4πk/λ of 26, 28 and 23 per μm. The calculated state has less symmetry than the space group, so the principal polarisations aren't those that the space group singles out, and this spectrum is that of one domain. A figure across c is from ε averaged over that plane. The onsets that are given for single polarisations are for linear ones, which needn't be these. Where the polarisations differ much, a real film or powder can be far from their mean, depending on its grains' size and orientation. For the first polarisation, ε₁ is negative, and a flat face would reflect 84% of the light, so the coefficient says how fast light dies away inside the crystal, and not how much of a beam is absorbed. Strong transitions at lower photon energies push at least one polarisation's ε₁ near or below zero there. Local fields and those transitions' lifetimes would move and weaken that resonance, so the values at this wavelength are only rough.", "Sunlight (AM1.5G) offers 35.5 mA/cm² above the band gap of 1.32 eV, of which a film 500 nm thick on a mirror, with no reflection at its front, absorbs 27.0. With only the radiative loss of a perfect absorber with that gap, a film's efficiency would be 25.1%.", "At photon energies where a polarisation has a negative ε₁ and an ε₂ under 0.05, it reflects light and hardly absorbs it, so its k counts as zero in the absorption, the onsets and the efficiency. That holds for a uniform film, and for these smeared lines, which have no far tails. Lines with tails could absorb much of that light, and so could a film of very fine grains, unless all three ε₁ are negative. Counting that k would raise the efficiency from 25.1 to 32.6%. Part of the solar current comes from photon energies at which a polarisation has a negative ε₁, and a flat face would reflect over 90% of its light. Leaving those k out would lower the efficiency from 25.1 to 22.5%.", "The order of its spins splits polarisations that the given structure makes alike, so the spread of the onsets is unsure, and the birefringence may owe something to that order.", "The remaining notes are on the crystal's structure and ground state.", "In its magnetic order, a distortion strains the crystal by up to 1.8% and shifts atoms by up to 0.07 Å, which is averaged out in the structure that is given.", "Without a U, the gap in r²SCAN of a compound with moments on an open d shell can be several times too narrow."]}, "run_times": {"this_property": ["HSE06 single point with band energies (30 atoms, 18 k-points, bands at 8 k-points, spin-polarised): 97 s on 16 vCPUs (Intel Xeon).", "r²SCAN single point with independent-particle optics (30 atoms, 90 k-points, 45-point k-mesh for the optics, 249 bands, k·p interpolation between the k-points, spin-polarised): 2.0 min on 16 vCPUs (Intel Xeon).", "r²SCAN single point with independent-particle optics (30 atoms, 90 k-points, 1 k-point for the optics, 59 empty bands, spin-polarised): 90 s on 16 vCPUs (Intel Xeon).", "Together these used 82 vCPU-minutes."]}}